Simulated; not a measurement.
{"formula": "BiCuOSe", "space_group": "P4/nmm", "property": "point defect", "of": {"defect": "Se on O's site"}, "method": {"name": "DD-RSH-CAM supercell at one k-point, with the atoms held where r²SCAN left them after a search in PBEsol, and corrected for its size", "program": "VASP 6.6.1, with our DFT code for the band gap and the permittivities, and pydefect 0.10.1 for the correction"}, "notes": ["Charges from +2 to −2 were calculated, in a supercell of 64 atoms whose images lie 11.1 Å apart. There, at one mean-value k-point, away from Γ, VASP relaxed 15 defect structures with PBEsol, and then, with r²SCAN, the best at each charge that the defect held. A relaxation stops, often at its first step in the second functional, once it is predicted to gain under 4 meV more in the first or 8 meV in the second, and that gain is counted. One that runs out of steps may have up to 50 meV left. The size correction (after Kumagai and Oba) uses a static permittivity of 40 to 136 by axis.", "An electron that might trap itself beside it wasn't sought. Only the nearest neighbours are listed, so longer bonds may be left out.", "The remaining notes are on the crystal's structure and ground state.", "The ground state's two gaps alone don't show whether spin–orbit coupling has inverted the bands.", "r²SCAN puts Cu's and Ag's filled d levels too high, so such a compound's gap is typically 0.6 to 1.1 eV too narrow, and can close.", "With spin–orbit coupling a gap in r²SCAN is usually too narrow, unless the bands are inverted, so it needn't be nearer the real one than the gap without."], "values": {"host_band_gap_eV": 1.26, "stable_charges": [0], "transition_levels": []}, "structure": {"origin_choice": 2, "cell": {"a": 3.916, "c": 9.035}, "sites": [["Bi", "2c", 0.25, 0.25, 0.3612], ["Cu", "2a", 0.75, 0.25, 0], ["O", "2b", 0.75, 0.25, 0.5], ["Se", "2c", 0.25, 0.25, 0.8276]], "relaxed_in": "r²SCAN", "starting_structure": "a calculated one from the Materials Project"}, "ground_state": {"method": "r²SCAN", "program": "our DFT code", "energy_above_hull_meV_per_atom": 0, "magnetic_order": "none"}, "notes_on_the_results": {"notes": ["VASP then ran DD-RSH-CAM on one of the defect's structures and on the perfect cell, with the atoms held. Those are the states that were stable in r²SCAN or might become so, and the hybrid hasn't tested any other charge. The valence-band top is the perfect cell's highest level, moved by r²SCAN's step from its k-point to the true top, and the gap of 1.3 eV is DD-RSH-CAM's by our DFT code. These values leave out spin–orbit coupling, which narrows the ground state's gap by 0.35 eV. DD-RSH-CAM's share of exact exchange falls from 100% at short range to 8% at long range, which is the inverse of the crystal's electronic permittivity, and is half way between at 0.4 Å. In our tests DD-RSH-CAM gives Cu₂O its measured gap, but makes those of CuCl, CuBr and CuI 0.5 to 0.8 eV too wide.", "The defect is neutral at every Fermi level, with no level found in the gap. No positive state was found to be stable in the gap. No negative state was found to be stable in the gap.", "Counting from the valence-band top, the study from r²SCAN's energies, in HSE06's gap of 1.1 eV, has no level in the gap.", "At a charge of 0, it has 4 Bi at 2.69 to 2.72 Å and 4 O at 2.84 to 3.00 Å, where O had 4 Bi at 2.33 Å and 4 O at 2.77 Å, and lies 0.3 Å off the site, and one Bi atom has moved 0.7 Å away from the defect's site."], "on_the_method": {"known_error": "This sort of defect wasn't checked systematically, but donors' levels deeper than 0.1 eV were 0.4 eV from measured ones on average, and anion vacancies' 0.2 eV."}}, "run_times": {"this_property": ["Our DFT code, r²SCAN DFPT permittivity and Born charges with their ground state (8 atoms, 256 k-points, 1,014-point k-mesh for the density and further k-points of its own for the field's response): 49 s on 16 vCPUs (AMD EPYC).", "Our DFT code, RPA@r²SCAN dielectric matrix at one q-point with its ground state (8 atoms, 4 k-points, 1,244 empty bands, 150 eV screening cutoff): 21 s on 16 vCPUs (Intel Xeon).", "Our DFT code, DD-RSH-CAM single point (8 atoms, 147 k-points): 63 s on 16 vCPUs (Intel Xeon).", "Our DFT code, DD-RSH-CAM's screened stand-in single point with band energies (8 atoms, 147 k-points, bands at 6 k-points): 3.0 min on 16 vCPUs (Intel Xeon).", "Our DFT code, r²SCAN single point (8 atoms, 64 k-points): 7 s on 4 vCPUs (Intel Xeon).", "Our DFT code, r²SCAN single point (8 atoms, 256 k-points): 6 s on 4 vCPUs (Intel Xeon).", "Our DFT code, HSE06 single point with band energies (8 atoms, 147 k-points, bands at 6 k-points): 1.7 min on 16 vCPUs (Intel Xeon).", "Our DFT code, r²SCAN single point with band energies (8 atoms, 128 k-points, bands at 4 k-points): 8 s on 4 vCPUs (Intel Xeon).", "Our DFT code, r²SCAN DFPT Γ-point phonons, permittivity and Born charges with their ground state (8 atoms, 256 k-points, 1,014-point k-mesh for the density and further k-points of its own for the field's response): 2.1 min on 4 vCPUs (AMD EPYC 9R45).", "Our DFT code, r²SCAN DFPT Γ-point phonons with their ground state (8 atoms, 1,152 k-points): 6 s on one H100 GPU.", "pydefect, finite-size charge corrections, 12 runs: 2 to 4 s each on 4 vCPUs (AMD EPYC), summing to 31 s.", "Its runs, timed or not, include those on the perfect crystal, and the semilocal search for the defect's structures."]}}